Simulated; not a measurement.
{"formula": "NaCa2VF8", "space_group": "Cmmm", "property": "magnetocrystalline anisotropy and orbital moments", "method": {"name": "r²SCAN with spin–orbit coupling, in the projected form, by second variation", "program": "dft", "known_error": "Our tests hardly cover such a crystal, and so don't give its error. r²SCAN has no unique form for spins that can tilt. On 60 random magnets with small cells, in the DFT code but with older PAW data and coarser k-meshes, the spin–orbit part in its multicollinear form, which we trust less, differed from the projected form's by a median of 21%, and had the other sign for 6. In the projected form, second variation came within 10% of self-consistent runs for 56 of the 58 of those that had both."}, "notes": ["These values belong to the calculated collinear order, which may well not be the real one, and another order would have others.", "The anisotropy is for 0 K, and includes the dipolar energy. We haven't tested the orbital moments against measurements.", "The remaining notes are on the crystal's structure and ground state.", "In our tests on five chlorides and bromides, the gap in r²SCAN with a U was up to 1.5 eV too narrow. We have tested no fluoride, whose gap may be several eV too narrow.", "r²SCAN+U can choose the wrong magnetic order, or give one to a crystal that really has none."], "caution": "Some of these results are doubtful; see the notes after them.", "structure": {"cell": {"a": 7.02, "b": 7.121, "c": 6.932}, "sites": [["Na", "2a", 0, 0, 0], ["Ca", "4l", 0, 0.5, 0.2503], ["V", "2d", 0, 0, 0.5], ["F", "4g", 0.3069, 0, 0], ["F", "4h", 0.2864, 0, 0.5], ["F", "8n", 0, 0.1841, 0.2964]], "relaxed_in": "r²SCAN+U (U = 1 eV on V)", "starting_structure": "a calculated one from the Alexandria database"}, "values": {"anisotropy_constant_MJ_per_m3": 0.006, "anisotropy_energy_meV_per_magnetic_atom": 0.0065, "easy_axis": "c", "hard_axis": "a", "direction_is_clear_of_the_known_error": false, "spin_magnetisation_T": 0.13, "orbital_moments_μB": {"spins along c": {"V": -0.043}, "spins along b": {"V": -0.04}}}, "ground_state": {"method": "r²SCAN+U", "program": "dft", "energy_above_hull_meV_per_atom": 51, "magnetic_order": "ferromagnetic", "kind_of_order_is_decided_in_this_method": false}, "notes_on_the_results": {"notes": ["These values may be far off, even in sign, since it is an insulator whose V has 2 of one spin's d orbitals, and none of the other's, over 80% full.", "Spin–orbit coupling is added to the collinear state by second variation. In r²SCAN the spin moments within atomic spheres are V 1.53 μB. This calculation leaves out the U, so its moments and gap differ from the ground state's. Without spin–orbit coupling, and on a rough k-mesh, the gap is about 1.2 eV.", "The easiest direction comes out as c. Spins along b cost 0.0065 meV per magnetic atom more, and along a, the hardest, 0.2148. The barrier between the first two is K = 0.0060 MJ/m³. K is less than semilocal functionals usually miss by in an insulator, so which direction is easier isn't settled.", "In meV per magnetic atom, the energy along b less that along c is made of +0.0102 from spin–orbit coupling in second variation and −0.0036 from the dipolar fields between the atoms (without a sample's shape). Half the change in each element's spin–orbit energy is Na +0.0000, Ca −0.0002, V +0.0093, F +0.0011. That splits what two elements cause together equally between them, and would add up to the first part if second order were exact.", "Orbital moments are means over a site's atoms, projected on orthogonalised (Löwdin) atomic orbitals, in second variation, and positive where parallel to the atom's spin.", "The anisotropy field 2|K|/M would be 0.113 T and the hardness 0.65, but no field, magnetic hardness or energy product is given as a value, since K's sign isn't settled.", "The dipolar part is summed over the spin density of the run without spin–orbit coupling. It leaves out each atom's field on itself, taking an atom to be all the points that lie nearest to it. With touching spheres as the atoms, it would be −0.0044 meV per magnetic atom, in place of −0.0036.", "In its projected form, r²SCAN sees the spin density only along the direction that is being tested, so a tilt of the spins away from that direction has no exchange field.", "The finest k-mesh has 512 points, with a smearing of 0.05 eV. The directions are compared by their free energies at that smearing. The PAW data and the cutoff, of 627 eV, are the defaults of the DFT code.", "The remaining notes are on the crystal's structure and ground state.", "The magnetic order is undecided, since the lowest states are too close to rank with confidence."]}, "run_times": {"this_property": ["r²SCAN single point (12 atoms, 64 k-points, spin-polarised): 20 s on 4 vCPUs (Intel Xeon).", "NumPy and SciPy, dipolar sum over the spin density: 11 s on 4 vCPUs (Intel Xeon).", "r²SCAN single point with force-theorem magnetic anisotropy, continued from the converged state, 2 runs (12 atoms, 64 k-points, spin-polarised): 59 s and 2.4 min (512-point k-mesh for the non-self-consistent bands) on 4 vCPUs (Intel Xeon).", "Together these used 16 vCPU-minutes."]}}